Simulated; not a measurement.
{"formula": "Rb3Y2(BO3)3", "space_group": "Pna2_1", "property": "electric field gradients and quadrupole couplings", "method": {"name": "r²SCAN", "program": "dft", "known_error": "In our tests on 74 crystals, 83 quadrupole couplings of various elements lay typically 10% from the measured ones, and within 25% four times in five, though small ones can be far off."}, "notes": ["The gradients are for atoms at rest. Vzz is the tensor's principal value of largest size. A coupling is the size of eQVzz/h, for the isotope's tabulated quadrupole moment Q (Stone, IAEA, INDC(NDS)-0833, 2021). A site's number counts its element's sites in the structure's order.", "The remaining notes are on the crystal's structure and ground state.", "The gap in r²SCAN is typically 20 to 30% too narrow, by our tests."], "caution": "Some of these results are doubtful; see the notes after them.", "structure": {"cell": {"a": 8.701, "b": 9.59, "c": 12.225}, "sites": [["Rb", "4a", 0.0948, 0.1955, 0], ["Rb", "4a", 0.147, 0.3581, 0.3499], ["Rb", "4a", 0.2044, 0.5332, 0.0133], ["Y", "4a", 0.0096, 0.0083, 0.2623], ["Y", "4a", 0.1432, 0.3863, 0.6948], ["B", "4a", 0.0358, 0.848, 0.0285], ["B", "4a", 0.1361, 0.675, 0.6859], ["B", "4a", 0.1686, 0.6964, 0.305], ["O", "4a", 0.0244, 0.9045, 0.9253], ["O", "4a", 0.0392, 0.2726, 0.5554], ["O", "4a", 0.0385, 0.6212, 0.3203], ["O", "4a", 0.0443, 0.5875, 0.6257], ["O", "4a", 0.1174, 0.8179, 0.6839], ["O", "4a", 0.1204, 0.9183, 0.107], ["O", "4a", 0.1738, 0.8377, 0.3325], ["O", "4a", 0.197, 0.1413, 0.7596], ["O", "4a", 0.2476, 0.6103, 0.7514]], "relaxed_in": "r²SCAN", "starting_structure": "a measured one from the Crystallography Open Database"}, "values": {"sites": {"Rb1": {"Vzz_1e21_V_per_m2": 6.04, "asymmetry": 0.14, "isotope": "87Rb", "quadrupole_coupling_size_MHz": 19.5, "highest_NQR_line_MHz": 9.78}, "Rb2": {"Vzz_1e21_V_per_m2": 7.47, "asymmetry": 0.25, "isotope": "87Rb", "quadrupole_coupling_size_MHz": 24.1, "highest_NQR_line_MHz": 12.2}, "Rb3": {"Vzz_1e21_V_per_m2": -6.76, "asymmetry": 0.17, "isotope": "87Rb", "quadrupole_coupling_size_MHz": 21.8, "highest_NQR_line_MHz": 11.0}, "Y1": {"Vzz_1e21_V_per_m2": -5.1, "asymmetry": 0.68}, "Y2": {"Vzz_1e21_V_per_m2": 3.11, "asymmetry": 0.65}, "B1": {"Vzz_1e21_V_per_m2": 2.67, "asymmetry": 0.1, "Vzz_axis": "at 90° to its shortest bond (to O)", "isotope": "11B", "quadrupole_coupling_size_MHz": 2.62, "highest_NQR_line_MHz": 1.31}, "B2": {"Vzz_1e21_V_per_m2": 2.61, "asymmetry": 0.16, "Vzz_axis": "at 90° to its shortest bond (to O)", "isotope": "11B", "quadrupole_coupling_size_MHz": 2.56, "highest_NQR_line_MHz": 1.28}, "B3": {"Vzz_1e21_V_per_m2": 2.64, "asymmetry": 0.19, "Vzz_axis": "at 90° to its shortest bond (to O)", "isotope": "11B", "quadrupole_coupling_size_MHz": 2.59, "highest_NQR_line_MHz": 1.3}, "O1": {"Vzz_1e21_V_per_m2": -5.85, "asymmetry": 0.74, "isotope": "17O", "quadrupole_coupling_size_MHz": 3.62, "highest_NQR_line_MHz": 0.999}, "O2": {"Vzz_1e21_V_per_m2": -6.5, "asymmetry": 0.6, "isotope": "17O", "quadrupole_coupling_size_MHz": 4.02, "highest_NQR_line_MHz": 1.14}, "O3": {"Vzz_1e21_V_per_m2": -6.99, "asymmetry": 0.52, "isotope": "17O", "quadrupole_coupling_size_MHz": 4.32, "highest_NQR_line_MHz": 1.24}, "O4": {"Vzz_1e21_V_per_m2": -5.72, "asymmetry": 0.46, "isotope": "17O", "quadrupole_coupling_size_MHz": 3.54, "highest_NQR_line_MHz": 1.02}, "O5": {"Vzz_1e21_V_per_m2": -6.28, "asymmetry": 0.67, "isotope": "17O", "quadrupole_coupling_size_MHz": 3.89, "highest_NQR_line_MHz": 1.09}, "O6": {"Vzz_1e21_V_per_m2": -6.54, "asymmetry": 0.57, "isotope": "17O", "quadrupole_coupling_size_MHz": 4.05, "highest_NQR_line_MHz": 1.15}, "O7": {"Vzz_1e21_V_per_m2": -5.47, "asymmetry": 0.78, "isotope": "17O", "quadrupole_coupling_size_MHz": 3.39, "highest_NQR_line_MHz": 0.929}, "O8": {"Vzz_1e21_V_per_m2": -6.02, "asymmetry": 0.73, "isotope": "17O", "quadrupole_coupling_size_MHz": 3.73, "highest_NQR_line_MHz": 1.03}, "O9": {"Vzz_1e21_V_per_m2": -5.45, "asymmetry": 0.93, "isotope": "17O", "quadrupole_coupling_size_MHz": 3.37, "highest_NQR_line_MHz": 0.903}}}, "ground_state": {"method": "r²SCAN", "program": "dft", "energy_above_hull_meV_per_atom": 0, "magnetic_order": "none"}, "notes_on_the_results": {"notes": ["By Löwdin's projections, B1's p orbital along the axis of Vzz holds 0.58 electrons, and the two across it 0.65 each on average; B2's p orbital along the axis of Vzz holds 0.59 electrons, and the two across it 0.65 each on average; B3's p orbital along the axis of Vzz holds 0.57 electrons, and the two across it 0.65 each on average. These counts move charge from anions to cations, so they compare only between sites with like neighbours, and to about 0.03 electron. In our tests an imbalance of under 0.2 electron followed the gradient poorly.", "Where the asymmetry is near 1, Vzz's sign and axis say little."]}, "run_times": {"this_property": ["r²SCAN single point with electric field gradients (68 atoms, 54 k-points): 57 s on 16 vCPUs (AMD EPYC).", "r²SCAN single point (68 atoms, 54 k-points): 78 s on 16 vCPUs (AMD EPYC).", "Together these used 36 vCPU-minutes."]}}